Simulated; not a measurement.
{"formula": "LaRh3Cu2", "space_group": "P6/mmm", "property": "plasma frequency and Fermi velocity", "method": {"name": "r²SCAN", "program": "The DFT code and BoltzTraP2 26.3.1", "known_error": "In our tests on 28 metals, its plasma frequencies missed the measured ones by 13% in the median and were mostly too high, most of all in the magnets Fe and FeSn, at 1.7 and 2.6 times the measured."}, "notes": ["BoltzTraP2 interpolated the bands from 576 irreducible k-points. The sums over the Fermi surface are at 300 K, without spin–orbit coupling. The plasma frequency is Drude's, unscreened. All electrons are taken to have one mean free path λ, which isn't calculated. Correlations that make electrons heavier are left out.", "These are the figures of the magnetic order that is given, and can change much with that order."], "caution": "The crystal's structure or ground state is in some doubt; see the notes after the results.", "values": {"plasma_frequency_eV": 3.11, "rms_fermi_velocity_1e5_m_per_s": 2.85, "resistivity_times_mean_free_path_1e-16_ohm_m2": 15.9, "lowest_plasma_frequency_eV": 3.11, "highest_plasma_frequency_eV": 3.13, "resistivity_times_mean_free_path_along_best_axis_1e-16_ohm_m2": 14.8, "resistivity_times_mean_free_path_along_worst_axis_1e-16_ohm_m2": 16.5}, "structure": {"cell": {"a": 5.323, "c": 4.038}, "sites": [["La", "1a", 0, 0, 0], ["Rh", "3g", 0.5, 0, 0.5], ["Cu", "2c", "1/3", "2/3", 0]], "relaxed_in": "r²SCAN", "starting_structure": "a calculated one from the Alexandria database"}, "ground_state": {"method": "r²SCAN", "program": "dft", "energy_above_hull_meV_per_atom": 17, "magnetic_order": "antiferromagnetic", "kind_of_order_is_decided_in_this_method": false}, "notes_on_the_results": {"notes": ["The plasma frequency is 3.11 eV in the ab plane and 3.13 along c, with a root mean square of 3.11. On their own k-mesh, these sums have 0.75 states per eV and atom at the Fermi level.", "The resistivity times λ is 16.5 × 10⁻¹⁶ Ω m² in the ab plane and 14.8 along c, with a harmonic mean of 15.9.", "The remaining notes are on the crystal's structure and ground state.", "The magnetic order is undecided, since the lowest states are too close to rank with confidence. Only some starts reach its moments, and DFT often gives such a metal moments that the real one lacks, so this one's may not be real."]}, "run_times": {"this_property": ["r²SCAN single point with band energies, 8 runs (12 atoms, 600 k-points, spin-polarised): from 22 s (bands at 48 k-points) to 47 s (bands at 320 k-points) on 16 vCPUs (AMD EPYC), summing to 4.9 min.", "BoltzTraP2, band interpolation and Boltzmann transport, 4 runs (12 atoms, 24 bands): from 5 s (48 irreducible k-points) to 15 s (576 irreducible k-points) on 4 vCPUs (AMD EPYC), summing to 34 s.", "Together these used 81 vCPU-minutes."]}}